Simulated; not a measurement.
{"formula": "Mg2Ir5AlB2", "space_group": "P4/mbm", "property": "Seebeck coefficient against doping and temperature", "of": {"carriers": "electrons"}, "method": {"name": "Boltzmann equation at a constant relaxation time, on r²SCAN's bands with spin–orbit coupling", "program": "The DFT code and BoltzTraP2 26.3.1", "known_error": "In our tests on six undoped semimetals at 300 K, it had the wrong sign in four, and missed the measured coefficients by 9 to 177 μV/K. In later tests with the DFT code on ScAs and WSi₂, whose bands overlap by over 1 eV, it had the right signs, and missed their small coefficients by up to 7 μV/K. Our only test on a doped crystal whose bands overlap by over 0.1 eV in r²SCAN was Cu₃SbSe₄, which is really a semiconductor, and there it missed measured coefficients by up to 340 μV/K. Our checks add no k-points between the lines that a note describes, so a value can occasionally be off by several times what they show, above all where many bands cross near an edge, as in a supercell."}, "notes": ["Each mass is that of one parabolic band with as many electrons and the same conductivity or Seebeck coefficient. Those are of the electrons alone, and count the undoped crystal's own among them. The Seebeck mass is null where no such band was found.", "The values without an axis are for grains of all orientations side by side.", "While one sign of carrier conducts, the coefficient depends on how the relaxation time changes with energy, and not on its length. The second set of values has scattering in proportion to the density of states, which in doped crystals missed measurements by more, nearly always falling short, and sometimes had the wrong sign. Among undoped semimetals it had the measured sign in CoSi, NbP, NbAs, TaAs and ScAs, but on r²SCAN's bands not in Fe₂VAl.", "Doping only moves the Fermi level in the static crystal's bands, which is crude at 10²¹ per cm³. Phonon drag and polarons are left out, and whether the crystal can be so doped or so heated isn't calculated."], "caution": "Some of these results are doubtful; see the notes after them.", "values": {"net_doping_per_cm3": [1e+18, 1e+19, 1e+20, 1e+21], "seebeck_coefficient_microvolt_per_K": {"300 K": [6, 6, 6, 5], "600 K": [9, 9, 9, 10], "900 K": [12, 12, 12, 13]}, "seebeck_coefficient_with_scattering_by_density_of_states_microvolt_per_K": {"300 K": [0, 0, 0, -5], "600 K": [-6, -6, -6, -8], "900 K": [-14, -14, -14, -15]}, "seebeck_coefficient_by_axis_microvolt_per_K": {"a": {"300 K": [-5, -5, -5, -4], "600 K": [-11, -11, -10, -7], "900 K": [-13, -13, -12, -8]}, "c": {"300 K": [13, 13, 13, 13], "600 K": [22, 22, 22, 22], "900 K": [28, 28, 28, 29]}}, "conductivity_over_relaxation_time_1e18_per_ohm_m_s": {"300 K": [330, 330, 330, 320], "600 K": [330, 330, 330, 320], "900 K": [330, 330, 330, 320]}, "conductivity_over_relaxation_time_by_axis_1e18_per_ohm_m_s": {"a": {"300 K": [200, 200, 200, 210], "600 K": [200, 200, 200, 200], "900 K": [190, 190, 200, 200]}, "c": {"300 K": [600, 600, 600, 550], "600 K": [600, 600, 600, 550], "900 K": [600, 600, 600, 560]}}, "undoped_seebeck_coefficient_microvolt_per_K": {"300 K": 6, "600 K": 9, "900 K": 12}, "undoped_seebeck_coefficient_with_scattering_by_density_of_states_microvolt_per_K": {"300 K": 0, "600 K": -6, "900 K": -14}, "undoped_seebeck_coefficient_by_axis_microvolt_per_K": {"a": {"300 K": -5, "600 K": -11, "900 K": -13}, "c": {"300 K": 13, "600 K": 22, "900 K": 28}}, "undoped_conductivity_over_relaxation_time_1e18_per_ohm_m_s": {"300 K": 330, "600 K": 330, "900 K": 330}, "undoped_conductivity_over_relaxation_time_by_axis_1e18_per_ohm_m_s": {"a": {"300 K": 200, "600 K": 200, "900 K": 190}, "c": {"300 K": 600, "600 K": 600, "900 K": 600}}, "undoped_carriers_of_each_sign_per_cm3": {"300 K": 6.6e+21, "600 K": 6.6e+21, "900 K": 6.6e+21}, "fermi_level_above_the_conduction_band_bottom_eV": {"300 K": [0.65, 0.65, 0.66, 0.7], "600 K": [0.65, 0.65, 0.66, 0.71], "900 K": [0.66, 0.66, 0.67, 0.71]}, "conductivity_mass_in_electron_masses": {"300 K": [1.9, 1.9, 1.9, 2.0], "600 K": [1.9, 1.9, 1.9, 2.0], "900 K": [1.9, 1.9, 1.9, 2.0]}, "seebeck_mass_in_electron_masses": {"300 K": [null, null, null, null], "600 K": [null, null, null, null], "900 K": [0.2, 0.2, 0.2, 0.22]}, "overlap_of_these_bands_eV": 1.79}, "structure": {"cell": {"a": 9.387, "c": 2.919}, "sites": [["Mg", "4g", 0.1766, 0.6766, 0], ["Ir", "2c", 0, 0.5, 0.5], ["Ir", "8j", 0.0712, 0.2141, 0.5], ["Al", "2a", 0, 0, 0], ["B", "4g", 0.3741, 0.8741, 0]], "relaxed_in": "r²SCAN", "starting_structure": "a calculated one from the Materials Project"}, "ground_state": {"method": "r²SCAN", "program": "dft", "energy_above_hull_meV_per_atom": 0, "magnetic_order": "none"}, "notes_on_the_results": {"notes": ["The undoped crystal's own electrons and holes change the coefficient by 10 μV/K or more up to 10²¹ per cm³ at 300 K, up to 10²¹ at 600 K and up to 10²¹ at 900 K, and the second set's often at heavier doping and lower temperature too. Those values, of which some even have their sign reversed, hang on the overlap, and on giving electrons and holes the same relaxation time. r²SCAN can close a real gap.", "The bands have an overlap of 1.79 eV, against an overlap of 1.84 eV without spin–orbit coupling. A narrow gap or an overlap can change much with the method, and these results with it.", "Within 0.3 eV of their bottom, the conduction bands have minima at a point near k = (0.4, 0.37, 0.14) (8 valleys) and at a point near k = (0.02, 0.02, 0.09) (2 valleys, 0.15 eV higher). Here k is in the reciprocal axes of the conventional cell. Valleys with a barrier of under 15 meV between them count as one. Where two bands cross, the interpolation can make the crossing look like a valley.", "The sums count the calculated bands' states within 1.2 eV of the band edges, with BoltzTraP2's limit on the Fermi function's argument (fd._FD_XMAX) set to 60. For the second set, our script finds the mean squared velocity at each energy in bins of 0.005 meV, on up to eight randomly shifted k-meshes.", "BoltzTraP2 interpolated the bands from 1,599 k-points that symmetry leaves distinct, and misses further points in and around the overlap by about 3 meV. The crystal's lattice planes lie up to 9.4 Å apart, so each k-point near a band edge was put on a line of 12 across the zone, at right angles to those planes. As a check, the sums were repeated with lines of half as many, and on a coarser mesh of the interpolated bands, each time with other random shifts. That changes the given tables of Seebeck coefficients and conductivities by 2% or less, with a coefficient's size taken as at least 86 μV/K and at most 500.", "If the real crystal has a gap, even HSE06 may leave it too narrow or closed, since the structure was relaxed without one, which can move the bonds that set it.", "The undoped values hang on the overlap, and the coefficient above all on the assumption that electrons and holes have the same relaxation time. At 600 and 900 K the two sets disagree even in its sign, so the bands alone don't settle it.", "No doping that was calculated gives the coefficient the carriers' own sign, so they have no power factor."]}, "run_times": {"this_property": ["r²SCAN+SOC single point with band energies, 6 runs (20 atoms, 224 k-points): from 39 s (bands at 27 k-points) to 91 s (bands at 128 k-points) on 16 vCPUs (AMD EPYC), summing to 7.4 min.", "r²SCAN+SOC single point with band energies, 6 runs (20 atoms, 224 k-points): from 81 s (bands at 161 k-points) to 8.6 min (bands at 160 k-points) on 16 vCPUs (Intel Xeon), summing to 21 min.", "BoltzTraP2, band interpolation and Boltzmann transport, 3 runs (20 atoms, 27 bands): from 54 s (1,295 irreducible k-points) to 1.8 min (1,599 irreducible k-points) on 4 vCPUs, summing to 3.8 min.", "BoltzTraP2, band interpolation and search for valleys (20 atoms, 27 bands, 641 irreducible k-points): 9 s on 4 vCPUs (AMD EPYC).", "Together these used 7.8 vCPU-hours."]}}